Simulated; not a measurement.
{"formula": "GaSe2", "space_group": "P1", "property": "Seebeck coefficient against doping and temperature", "of": {"carriers": "electrons"}, "method": {"name": "Boltzmann equation at a constant relaxation time, on HSE06's bands with spin–orbit coupling, as our own script fitted them to its levels and r²SCAN's", "program": "The DFT code and BoltzTraP2 26.3.1", "known_error": "In our only tests with gaps over 1 eV in r²SCAN, on three oxides and TiCoSb, whose gaps reach 2.2 eV, it fell short of all 14 measured coefficients, typically by a third."}, "notes": ["BoltzTraP2 interpolated the bands from 685 k-points that symmetry leaves distinct, and misses further points near the edges by about 1 meV.", "Each mass is that of one parabolic band with as many electrons and the same conductivity or Seebeck coefficient.", "The values without an axis are for grains of all orientations side by side. In so low a symmetry the axes are the conductivity's principal ones, which are found anew at each doping and temperature.", "While one sign of carrier conducts, the coefficient depends on how the relaxation time changes with energy, and not on its length. The second set of values has scattering in proportion to the density of states, which in doped crystals missed measurements by more, nearly always falling short, and sometimes had the wrong sign.", "Doping only moves the Fermi level in the static crystal's bands, which is crude at 10²¹ per cm³. Phonon drag and polarons are left out, and whether the crystal can be so doped or so heated isn't calculated."], "caution": "Some of these results are doubtful; see the notes after them.", "structure": {"cell": {"a": 3.849, "b": 6.041, "c": 6.901, "alpha": 69.54, "beta": 87.06, "gamma": 81.91}, "sites": [["Ga", "1a", 0, 0, 0], ["Ga", "1a", 0.324, 0.582, 0.739], ["Se", "1a", 0.1234, 0.9949, 0.6667], ["Se", "1a", 0.4014, 0.4863, 0.4292], ["Se", "1a", 0.4973, 0.8919, 0.2387], ["Se", "1a", 0.8427, 0.4184, 0.9709]], "relaxed_in": "r²SCAN+rVV10", "starting_structure": "a calculated one from the Alexandria database"}, "values": {"net_doping_per_cm3": [1e+18, 1e+19, 1e+20, 1e+21], "seebeck_coefficient_microvolt_per_K": {"300 K": [-415, -244, -121, -44], "600 K": [-573, -379, -206, -85], "900 K": [-652, -456, -268, -118]}, "seebeck_coefficient_with_scattering_by_density_of_states_microvolt_per_K": {"300 K": [-271, -106, -45, -5], "600 K": [-425, -236, -98, -24], "900 K": [-518, -323, -153, -47]}, "seebeck_coefficient_by_axis_microvolt_per_K": {"best conducting": {"300 K": [-428, -256, -127, -46], "600 K": [-584, -390, -214, -89], "900 K": [-662, -465, -276, -123]}, "second": {"300 K": [-394, -223, -107, -43], "600 K": [-551, -358, -190, -82], "900 K": [-635, -439, -254, -111]}, "third": {"300 K": [-395, -225, -108, -27], "600 K": [-547, -354, -184, -59], "900 K": [-622, -425, -238, -89]}}, "conductivity_over_relaxation_time_1e18_per_ohm_m_s": {"300 K": [0.11, 1.1, 9.1, 66], "600 K": [0.09, 0.89, 8.3, 64], "900 K": [0.077, 0.77, 7.4, 60]}, "conductivity_over_relaxation_time_by_axis_1e18_per_ohm_m_s": {"best conducting": {"300 K": [0.21, 2.0, 19, 150], "600 K": [0.18, 1.8, 18, 150], "900 K": [0.17, 1.7, 16, 140]}, "second": {"300 K": [0.07, 0.63, 4.5, 28], "600 K": [0.047, 0.45, 3.9, 27], "900 K": [0.037, 0.36, 3.4, 25]}, "third": {"300 K": [0.059, 0.54, 3.9, 20], "600 K": [0.039, 0.38, 3.3, 19], "900 K": [0.03, 0.29, 2.7, 17]}}, "undoped_seebeck_coefficient_microvolt_per_K": {"900 K": -634}, "undoped_seebeck_coefficient_with_scattering_by_density_of_states_microvolt_per_K": {"900 K": -816}, "undoped_seebeck_coefficient_by_axis_microvolt_per_K": {"best conducting": {"900 K": -854}, "second": {"900 K": -25}, "third": {"900 K": -693}}, "undoped_conductivity_over_relaxation_time_1e18_per_ohm_m_s": {"900 K": 0.0007}, "undoped_conductivity_over_relaxation_time_by_axis_1e18_per_ohm_m_s": {"best conducting": {"900 K": 0.0013}, "second": {"900 K": 0.00051}, "third": {"900 K": 0.00027}}, "undoped_carriers_of_each_sign_per_cm3": {"900 K": 7300000000000000.0}, "fermi_level_above_the_conduction_band_bottom_eV": {"300 K": [-0.04, 0.03, 0.12, 0.33], "600 K": [-0.17, -0.05, 0.09, 0.31], "900 K": [-0.34, -0.16, 0.03, 0.29]}, "conductivity_mass_in_electron_masses": {"300 K": [0.25, 0.26, 0.31, 0.43], "600 K": [0.31, 0.32, 0.34, 0.44], "900 K": [0.36, 0.37, 0.38, 0.47]}, "seebeck_mass_in_electron_masses": {"300 K": [0.54, 0.65, 0.98, 1.5], "600 K": [0.93, 0.95, 1.1, 1.5], "900 K": [1.1, 1.2, 1.2, 1.5]}, "highest_power_factor_over_relaxation_time_1e10_W_per_m_K2_s": {"300 K": 14, "600 K": 46, "900 K": 84}, "doping_at_that_power_factor_per_cm3": {"300 K": 2e+20, "600 K": 9e+20, "900 K": 8e+20}, "seebeck_coefficient_at_that_power_factor_microvolt_per_K": {"300 K": -98, "600 K": -90, "900 K": -128}, "with_a_coefficient_of_at_least_100_microvolt_per_K": {"highest_power_factor_over_relaxation_time_1e10_W_per_m_K2_s": {"300 K": 14, "600 K": 46}, "doping_at_that_power_factor_per_cm3": {"300 K": 2e+20, "600 K": 7e+20}, "seebeck_coefficient_at_that_power_factor_microvolt_per_K": {"300 K": -102, "600 K": -101}}, "gap_of_these_bands_eV": 1.57}, "ground_state": {"method": "r²SCAN+rVV10", "program": "dft", "energy_above_hull_meV_per_atom": 82, "magnetic_order": "none"}, "notes_on_the_results": {"notes": ["The bands are r²SCAN's, corrected by a fit to HSE06's own levels at 54 k-points. Near the edges the fit misses a point that is left out of it by about 6 meV, on average.", "The bands have a gap of 1.57 eV, against a gap of 1.05 eV in r²SCAN with spin–orbit coupling.", "Within 0.3 eV of their bottom, the conduction bands have minima at a point near k = (0.03, 0.22, −0.08) (2 valleys, in one spin–orbit branch), at a point near k = (0.02, 0.22, −0.08) (2 valleys, in one spin–orbit branch, 0.04 eV higher), at a point near k = (0.51, 0.25, 0.4) (2 valleys, in one spin–orbit branch, 0.07 eV higher) and at a point near k = (0.5, 0.25, 0.38) (2 valleys, in one spin–orbit branch, 0.10 eV higher). Here k is in the reciprocal axes of the conventional cell. Valleys with a barrier of under 15 meV between them count as one. Where the coupling parts the spins, a valley that is named for a point may lie beside it.", "The undoped values hang on the gap, and the coefficient above all on the assumption that electrons and holes have the same relaxation time. At 900 K they hold only for a perfect crystal, since a real one's defects can outnumber so few carriers. At 900 K the coefficient can be tens of μV/K off, since the sums count no state over 18 kT from the Fermi level. At 300 and 600 K the gap is too wide for the sums to give them.", "The highest power factor is sought among the dopings of 10¹⁷ to 10²¹ per cm³ that give the coefficient the carriers' own sign, and leave the Fermi level within 0.5 eV of the gap. At 300 and 600 K its coefficient is under 100 μV/K in size, so the carriers' own conduction of heat would leave a poor thermoelectric.", "The remaining notes are on the crystal's structure and ground state.", "At its size, the gap in r²SCAN+rVV10 is typically 20 to 40% too narrow, by our tests, and can be under half the real one."]}, "run_times": {"this_property": ["r²SCAN single point, 2 runs (6 atoms): 13 s (72 k-points) and 30 s (280 k-points) on 4 vCPUs (AMD EPYC).", "r²SCAN single point with band energies, 3 runs (6 atoms, 72 k-points): from 17 s (bands at 75 k-points) to 27 s (bands at 216 k-points) on 4 vCPUs (AMD EPYC), summing to 66 s.", "r²SCAN+SOC single point with band energies, 8 runs (6 atoms, 72 k-points): from 10 s (bands at 38 k-points) to 79 s (bands at 154 k-points) on 16 vCPUs, summing to 4.1 min.", "Gaussian-process model of a hybrid's correction to the bands, 3 runs: 2 to 3 s each on 4 vCPUs (AMD EPYC), summing to 7 s.", "HSE06+SOC single point with band energies, 2 runs (6 atoms, 30 k-points, light settings): 2.0 min (bands at 21 k-points) and 2.2 min (bands at 17 k-points) on 16 vCPUs (Intel Xeon).", "BoltzTraP2, band interpolation and Boltzmann transport (6 atoms, 10 bands, 685 irreducible k-points): 17 s on 4 vCPUs (AMD EPYC).", "BoltzTraP2, band interpolation and search for valleys (6 atoms, 10 bands, 685 irreducible k-points): 14 s on 4 vCPUs (AMD EPYC).", "Together these used 2.4 vCPU-hours."]}}